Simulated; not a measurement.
{"formula": "PaSe5", "space_group": "Cmcm", "property": "relaxed structure and formation energy", "method": {"name": "r²SCAN+rVV10", "program": "dft", "known_error": "On compounds of Pa to Cm in our tests, with or without rVV10, it missed over 50 measured formation enthalpies by 0.07 to 0.08 eV per atom and 147 volumes by 2.2% on average. Its competing phases and elements may have used any of our builds. Put on one zero, their energies agreed within 0.13 meV per atom in nine of ten, but about one magnetic run in fifty ended in another state."}, "notes": ["The values with spin–orbit coupling rest on a further run, with no atom moved. All the others leave it out. With Pa to Cm we haven't tested the coupling's effect on the formation energy against measurement, and it can differ much between functionals and between programs.", "The hull is built from a list of measured and predicted phases of these elements, in the same method. Most of those were relaxed by a learned potential and then loosely by DFT, which in a few left the potential's cell as it was.", "In our tests the cohesive energies of Th to Cm missed by up to 1 eV per atom.", "The states at the Fermi level are averaged over about 0.1 eV.", "A label such as Se1 counts that element's sites, in the structure's order.", "Our list of phases has no other structure of this formula, so none was compared.", "Few compounds of Pa have been made, so a missing competing phase is likelier than usual.", "Protactinium has no stable isotope, so this crystal is radioactive."], "caution": "Some of these results are doubtful; see the notes after them.", "structure": {"cell": {"a": 4.125, "b": 13.104, "c": 13.386}, "sites": [["Pa", "4c", 0, 0.2079, 0.25], ["Se", "4c", 0, 0.8458, 0.25], ["Se", "8f", 0, 0.2826, 0.0382], ["Se", "8f", 0, 0.4212, 0.6614]], "relaxed_in": "r²SCAN+rVV10", "before_relaxation": {"source": "a guess, made by putting other elements into a known structure and scaling its cell", "space_group": "Cmcm", "cell": {"a": 3.733, "b": 15.485, "c": 13.393}, "sites": [["Pa", "4c", 0, 0.2045, 0.25], ["Se", "4c", 0, 0.8367, 0.25], ["Se", "8f", 0, 0.2889, 0.0637], ["Se", "8f", 0, 0.4076, 0.6572]]}}, "values": {"formation_energy_eV_per_atom": -0.789, "energy_above_hull_meV_per_atom": 115, "cohesive_energy_eV_per_atom": 4.18, "band_gap_eV": 0.0, "states_at_fermi_level_per_eV_per_atom": 0.1, "unenhanced_sommerfeld_coefficient_mJ_per_K2_per_mol_of_atoms": 0.25, "density_g_per_cm3": 5.74, "volume_Å3_per_atom": 30.15, "magnetic_order": "none", "formation_energy_with_spin_orbit_eV_per_atom": -0.801, "band_gap_with_spin_orbit_eV": 0.0, "states_at_fermi_level_with_spin_orbit_per_eV_per_atom": 0.12, "dimensions_of_bonding": 2, "is_polar": false, "nearest_neighbours_Å": {"Se–Se": 2.37, "Pa–Se": 2.74}, "neighbours": {"Pa": "8 Se (2 at 2.74, 4 at 2.92 and 2 at 3.00 Å)", "Se1": "2 Pa at 2.74 Å (98° apart)", "Se2": "2 Se at 2.46 Å (114° apart) and 1 Pa at 3.00 Å", "Se3": "1 Se at 2.37 Å and 2 Pa at 2.92 Å"}, "lowest_mixture_of_other_formulas": [{"formula": "PaSe3", "space_group": "P2_1/m", "share_of_atoms": 0.667, "formation_energy_eV_per_atom": -1.356, "structure_is_by_analogy": true}, {"formula": "Se", "share_of_atoms": 0.333}], "energy_above_that_mixture_meV_per_atom": 115}, "notes_on_the_results": {"notes": ["DFT reaches this structure both by itself and after a learned potential has taken the relaxation's first steps. No distortion of lower symmetry was looked for, except any that an order of spins or orbitals brings, so the crystal may be unstable against one.", "The crystal's relaxation moved far from the starting structure.", "Through its 8 Se, Pa shares faces with 2 Pa.", "The strongest bonds, judged by their lengths, form layers, and the shortest contact between those is Se–Se at 3.87 Å.", "The formation energy is relative to tetragonal Pa and trigonal Se.", "No moments survive from a start with parallel spins.", "Its electrons could fill whole bands, but these overlap the next by at least 1.22 eV."]}, "run_times": {"relaxation_and_ground_state": ["The learned potential PET-MAD, first guess at the structure, which DFT may not use (12 atoms): 18 s on 4 vCPUs (AMD EPYC).", "r²SCAN+rVV10 single point, 3 runs (12 atoms): from 16 s (96 k-points, light settings) to 30 s (24 k-points, spin-polarised) on 4 vCPUs (Intel Xeon), summing to 68 s.", "r²SCAN+rVV10 single point (12 atoms, 96 k-points, spin-polarised, light settings): 15 s on 16 vCPUs (Intel Xeon).", "r²SCAN+rVV10 relaxation, 6 runs (12 atoms): from 11 s (96 k-points, 2 steps) to 1.8 min (48 k-points, spin-polarised, 12 steps) on 16 vCPUs (Intel Xeon), summing to 3.9 min.", "r²SCAN+rVV10 single point with band energies (12 atoms, 180 k-points, bands at 124 k-points): 38 s on 16 vCPUs (Intel Xeon).", "r²SCAN+rVV10 single point with density of states (12 atoms, 96 k-points, 768-point k-mesh for the density of states): 26 s on 16 vCPUs (Intel Xeon).", "r²SCAN+rVV10+SOC single point with density of states (12 atoms, 96 k-points, 768-point k-mesh for the density of states): 86 s on 16 vCPUs (Intel Xeon).", "Together these used 1.9 vCPU-hours."]}}